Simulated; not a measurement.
{"formula": "Ba6RhAu2Zn", "space_group": "R3", "property": "Bader charges", "method": {"name": "r²SCAN, with Bader's analysis of the density", "program": "our DFT code", "known_error": "In our tests on over 100 crystals, our DFT code's and VASP's mean charges of an element differed by 0.01 e in the median, and by about 0.3 e at most, in perchlorates, where our DFT code's match a calculation with all the electrons."}, "notes": ["Sites are numbered by element in the order of the structure's list, and are given only where an element's atoms differ by 0.05 e or more.", "A Bader charge is not an oxidation state: in a salt it's usually smaller, and in an alloy it also counts how the atoms share the space.", "Our own script averages the atoms' charges, and gives any maximum of the density on a bond between two like atoms of a non-metal or metalloid to those atoms.", "The values leave out spin–orbit coupling.", "The remaining notes are on the crystal's structure and ground state.", "r²SCAN can give a metal moments that are too large, or that the real one lacks, and can choose the wrong order."], "caution": "Some of these results are doubtful; see the notes after them.", "structure": {"cell": {"a": 8.14, "c": 21.587}, "sites": [["Ba", "9b", 0.0073, 0.6653, 0], ["Ba", "9b", 0.0138, 0.3867, 0.1769], ["Rh", "3a", 0, 0, 0.6076], ["Au", "3a", 0, 0, 0.2312], ["Au", "3a", 0, 0, 0.7471], ["Zn", "3a", 0, 0, 0.1105]], "relaxed_in": "r²SCAN", "starting_structure": "a calculated one from the Alexandria database"}, "values": {"mean_charges_e": null}, "ground_state": {"method": "r²SCAN", "program": "our DFT code", "energy_above_hull_meV_per_atom": 77, "magnetic_order": "ferromagnetic", "kind_of_order_is_decided_in_this_method": false}, "notes_on_the_results": {"notes": ["A run for this analysis departs from the ground state's: a moment differs by 0.33 μB. So one of the two isn't converged, or they are in different states. For that reason its figures, which follow, don't count as the crystal's values.", "Bader charges, in e, as each element's mean: Ba +0.97, Rh −1.78, Au −1.43 and Zn −0.94.", "The density has maxima away from the nuclei, whose 0.23 electrons per formula unit belong to no atom.", "Where an element's atoms differ, their charges by site are: Au1 −1.52 and Au2 −1.34.", "The atoms' regions have mean volumes, in Å³, of: Ba 38.9, Rh 42.1, Au 43.7 and Zn 43.2.", "The remaining notes are on the crystal's structure and ground state.", "The magnetic order is undecided, since a rougher run with opposed spins, which are slight within the atomic spheres, ended near or below parallel spins and wasn't followed up."]}, "run_times": {"this_property": ["Our DFT code, r²SCAN single point with Bader charges (10 atoms, 6×6×6 k-mesh, spin-polarised): 74 s on 16 vCPUs (AMD EPYC)."]}}